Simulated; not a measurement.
{"formula": "AgAlS2", "space_group": "P3m1", "property": "Pockels effect", "method": {"name": "r²SCAN perturbation theory for χ⁽²⁾, the Raman tensors, the Born charges and the vibrations at Γ, in a clamped cell at 0 K and at low optical frequency", "program": "The DFT code, with our own scripts for combining those by Veithen, Gonze and Ghosez's formula", "known_error": "The error of these figures isn't known, since our tests against measurement counted no such run."}, "notes": ["The remaining notes are on the crystal's structure and ground state.", "The measured crystal that matches it was made under high pressure, and may be only metastable at normal pressure.", "A real form can lie above another if it is made at high pressure or temperature. DFT can also misrank two forms, as r²SCAN puts rutile above anatase, and hcp Co above bcc.", "r²SCAN puts Cu's and Ag's filled d levels too high, so such a compound's gap is typically 0.6 to 1.1 eV too narrow, and can close."], "caution": "Some of these results are doubtful; see the notes after them.", "values": {"largest_r_pm_per_V": null, "largest_n3r_pm_per_V": null, "largest_n3r_over_the_permittivity_along_the_field_pm_per_V": null}, "structure": {"cell": {"a": 3.518, "c": 6.852}, "sites": [["Ag", "1a", 0, 0, 0], ["Al", "1b", "1/3", "2/3", 0.4651], ["S", "1a", 0, 0, 0.6461], ["S", "1c", "2/3", "1/3", 0.2613]], "relaxed_in": "r²SCAN", "starting_structure": "a measured one from the Crystallography Open Database"}, "ground_state": {"method": "r²SCAN", "program": "dft", "energy_above_hull_meV_per_atom": 74, "magnetic_order": "none"}, "notes_on_the_results": {"notes": ["This run failed a check, so its figures are only in these notes, as calculated, and aren't given as values. The polar vibrations' springs are so weak, above all that of the one at 34 cm⁻¹, that an error of 0.06 eV/Å² in the force constants could change the result by more than a quarter. That vibration's kinetic energy is 46% Ag, 41% S and 14% Al.", "The electrons' response keeps r²SCAN's own gap, which is about 2.3 eV on its k-mesh, though a mesh can miss the band edges. The cell is clamped, as above its acoustic resonances, so the part that a piezoelectric strain adds is left out.", "r in pm/V, with its electrons' and its ions' parts in brackets, and x along a and z along c: r₂₂ = +9.02 (+0.12, +8.90), r₅₁ = −2.85 (+0.47, −3.32), r₃₃ = +1.15 (+0.77, +0.38), r₁₃ = −0.30 (+0.54, −0.84), and symmetry gives the rest.", "The largest coefficient for any polarisation of the light and direction of the field is 9.85 pm/V, for light polarised at θ = 74° from z and φ = 30° from x, and a field at θ = 89° from z and φ = 30° from x. The clamped permittivity along that field is 32.8.", "Of that coefficient, taken as positive, the electrons give −0.15 pm/V and the ions +10.0. The ions' largest part comes from the vibration at 34 cm⁻¹ (+8.91 pm/V, with its kinetic energy 46% on Ag, 41% on S and 14% on Al). An error of 0.06 eV/Å² in the force constants could change the largest r by up to about 2.73 pm/V.", "The electrons' refractive index n at low frequency is 2.543 for light polarised across c and 2.737 along it. A field E changes the refractive index n by −n³rE/2.", "The product n³r reaches 165 pm/V, for about the same light and field as r.", "The ratio of n³r to the clamped permittivity along the field reaches 5.61 pm/V, for light polarised at θ = 73° from z and φ = 30° from x, and a field at θ = 39° from z and φ = 30° from x. There n is 2.558, the clamped permittivity is 18.9, and r is 6.34 pm/V, of which the electrons give −0.53 pm/V and the ions +6.87. The ions' largest part comes from the vibration at 34 cm⁻¹ (+5.62 pm/V, with its kinetic energy 46% on Ag, 41% on S and 14% on Al). An error of 0.06 eV/Å² in the force constants could change the r in the largest n³r over the permittivity by up to about 1.72 pm/V.", "The k-points, the basis and the real-space grids leave an error of up to about 7% of the largest entry of χ⁽²⁾ or of the Raman tensors. That is the program's own bound, whose part from the k-points was 2 to 25 times the true error in our tests.", "The remaining notes are on the crystal's structure and ground state.", "The crystal lies 74 meV per atom above another structure of this formula, a measured one (COD 1509153) in space group I-42d."]}, "run_times": {"this_property": ["r²SCAN DFPT Raman tensors and χ⁽²⁾ with their ground state (4 atoms, 196 k-points, 864-point k-mesh for the field's response in a reduced basis): 6.0 min on 16 vCPUs (AMD EPYC).", "r²SCAN DFPT Γ-point phonons, permittivity and Born charges with their ground state (4 atoms, 243 k-points, 400-point k-mesh for the field's response in a reduced basis): 80 s on 4 vCPUs (AMD EPYC).", "r²SCAN DFPT Γ-point phonons with their ground state (4 atoms, 972 k-points): 29 s on 16 vCPUs (AMD EPYC).", "Together these used 1.8 vCPU-hours."]}}